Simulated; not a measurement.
{"formula": "Tb2CoGa8", "space_group": "P4/mmm", "property": "orbital make-up of the electronic states", "method": {"name": "r²SCAN, with Löwdin's projections of the states", "program": "our DFT code", "known_error": "In our tests on 61 crystals, our DFT code and VASP agreed within 0.05 eV on a centre and 1 point on a share nine times in ten, but another choice of orbitals often changes a share by 10 to 60% of itself, and typically moves a centre by 0.1 eV, or by 0.3 for an early metal's d and 0.7 for a metal's p."}, "notes": ["Our DFT code projects the states on free atoms' orbitals, made orthogonal by Löwdin's method, and our own script averages over energy, so counts and shares are approximate.", "A shell's centre is the mean energy of the middle 80% of its filled states, over all its element's atoms, and its marks are the means around their 10% and 90% points. Its count includes its share of the bonds, so a formally empty shell has one too.", "Energies are from the Fermi level, and states are counted down to −12 eV, or −17 for Tb 5d, Ga 4s and Ga 4p. A shell may have gaps between its marks, so its centre is a mean and needn't be a level. Weight in a distant band can pull a mark far out, and the centre too.", "Densities of states are of both spins, and are converged to about 5%, except beside narrow peaks and in dips. Those at the Fermi level are averaged over about 0.1 eV, so beside a steep edge they take in its tail.", "The rest of the states lies in shells that aren't named, such as most elements' outer s, or in no orbital, as between the atoms. Most metals' empty p shells aren't projected on, so their neighbours' counts and shares take in part of that weight.", "The d shell of Tb is wide enough to take in part of the neighbours' states, so its weight in the filled states and at the Fermi level can be too high.", "The remaining notes are on the crystal's structure and ground state.", "Tb is calculated as trivalent, with its 4f electrons held in the core, so their moment and levels are left out. Its PAW file is pslibrary's, regenerated with an added f projector that was set by agreement with VASP.", "r²SCAN puts the magnetic metals Cr, Fe and Co too low in energy beside many of their compounds, so one that has been made can seem unstable, most of all where that element is among its competing phases."], "values": {"filled_shells": {"Tb 5d": {"electrons_per_atom": 2.6, "centre_eV": -2.91, "lower_mark_eV": -7.0, "upper_mark_eV": -0.7}, "Co 3d": {"electrons_per_atom": 8.0, "centre_eV": -1.8, "lower_mark_eV": -3.3, "upper_mark_eV": -0.8}, "Ga 4s": {"electrons_per_atom": 1.1, "centre_eV": -6.42, "lower_mark_eV": -9.5, "upper_mark_eV": -2.8}, "Ga 4p": {"electrons_per_atom": 1.9, "centre_eV": -3.52, "lower_mark_eV": -8.2, "upper_mark_eV": -0.9}}, "states_at_the_fermi_level_per_eV_per_atom": 0.32, "mean_states_per_eV_per_atom_in_ranges_from_the_fermi_level": {"−1.5 to 0 eV": 0.5, "−0.3 to 0 eV": 0.3, "0 to 0.3 eV": 0.35, "0 to 1.5 eV": 0.38}, "shares_at_the_fermi_level_percent": {"Ga 4p": 44, "Tb 5d": 20, "Co 3d": 18, "Ga 4s": 15, "the rest": 3}, "states_at_the_fermi_level_per_eV_per_atom_of_its_element": {"Tb 5d": 0.35, "Co 3d": 0.65, "Ga 4s": 0.066, "Ga 4p": 0.19}}, "structure": {"cell": {"a": 4.206, "c": 11.027}, "sites": [["Tb", "2g", 0, 0, 0.3055], ["Co", "1a", 0, 0, 0], ["Ga", "2e", 0, 0.5, 0.5], ["Ga", "2h", 0.5, 0.5, 0.3024], ["Ga", "4i", 0, 0.5, 0.1151]], "relaxed_in": "r²SCAN", "starting_structure": "a calculated one from the Materials Project"}, "ground_state": {"method": "r²SCAN", "program": "our DFT code", "energy_above_hull_meV_per_atom": 18, "magnetic_order_without_4f_moments": "none"}, "notes_on_the_results": {"notes": ["Within 1.5 eV of the Fermi level the density of states, per eV and atom and averaged over about 0.1 eV, is highest (0.91) at the lower end of that range. Within 1.5 eV of the Fermi level it is lowest (0.28) at −0.35 eV."]}, "run_times": {"this_property": ["Our DFT code, r²SCAN single point with density of states (11 atoms, 324 k-points, 1,536-point k-mesh for the density of states): 24 s on 16 vCPUs (AMD EPYC)."]}}